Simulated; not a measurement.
{"step": "Ir(cod)* → Ir* + cod*", "abbreviations": {"cod": "1,5-cyclooctadiene, C8H12"}, "face": "Ir(211)", "about": "Part of a network of reactions for the thermal atomic layer deposition of Ir on itself. The slab was cut from the crystal at rev-vdW-DF2's lattice (a = 3.859 Å), and is 8.5 Å thick, with its lowest 50% of atoms held. It has (111) terraces three atoms wide, between (100) steps. In rev-vdW-DF2's tests of this slab with Cl, CO and an adatom, a finer k-mesh than the energies' moved an energy of adsorption by up to 0.008 eV (0.4%), a wider cell (where the site was the same) by 0.009 eV (0.5%), and more held layers by 0.02 eV (1.2%), where the percentages are of those energies' mean size.", "method": "Plane-wave PAW DFT in our DFT code. rev-vdW-DF2 made the structures and vibrations, from starts that learned potentials proposed, and r²SCAN+rVV10, optB88-vdW and RPBE are single points on those structures. optB88-vdW is close kin to rev-vdW-DF2, so their agreement shows little, and RPBE has no dispersion, so it binds large fragments too weakly. A star marks what is adsorbed. Each fragment is alone in its cell on a clean face, where a film that grows is crowded and rough. Energies are electronic, with no zero-point energy unless they say so. The slab is Ir72, with its lowest 36 atoms held, in a cell of 1.09 nm² by 27.5 Å, with a dipole correction. Its k-mesh is 2×2 shifted for structures and 3×3 shifted for energies, which are extrapolated from a Gaussian smearing of 0.2 eV. Each energy had a search for lower electronic states. rev-vdW-DF2's also tested for a magnet, and the other methods have spin only where it found one. Wavenumbers are with the slab held still, so by the reduced mass the stretch of a bond to one of its atoms is too low, by up to about half where that atom is much the lighter. Reactants and products are each at their lowest found, and apart, from runs that aren't among those timed here. Atoms count as bonded within 1.22 times the sum of their covalent radii plus 0.1 Å, and hollows of different stacking aren't told apart.", "search": "The learned potential PET-MAD began 64 scans, and refined the lowest. Another learned potential climbed from 32 copies of the lowest tops. DFT tried 1 of the lowest paths, and a lower one may exist. Moves between sites and conformers are taken to be faster than the step. One calculator jumped between all these structures, which is the likely cause of any warning on its trajectory's energy.", "known_errors": ["Against 15 barriers of small molecules on Ru, Rh, Ir and NiAl, derived from measurements (three are those of functionals that match molecular beams, one of them RPBE), the mean absolute error was 0.41 eV (46% of the mean size) in rev-vdW-DF2, 0.50 (55%) in r²SCAN+rVV10, 0.35 (39%) in optB88-vdW and 0.16 (18%) in RPBE. On average rev-vdW-DF2 put the 7 from the gas 0.56 eV (77%) too low, the 5 splittings on the surface 0.29 eV (31%) too low and the 3 recombinations 0.28 eV (22%) too high. In rev-vdW-DF2, 29 differences between them of over 0.2 eV (0.87 on average) were 58% off, and 86% had the right sign. So rev-vdW-DF2 missed our pass mark (0.2 eV and 25%, with differences under 50% off and 85% right in sign). RPBE met it. Trends between faces are barely tested. No measured case had a halogen, a precursor or a large ligand, or was on Mo or a silicide.", "In all 26 whole reactions that were checked against tabulated enthalpies (of metal halides, carbonyls and RuO₄), all four methods put the way from the gaseous precursor to the film too far uphill, by a mean 1.6 to 1.9 eV a molecule (47% to 57% of the mean size). Their spread doesn't show this error, and how it's shared among the steps is unknown.", "A random 162 steps were searched again on PET-MAD alone, about three times as hard and from another seed. In rev-vdW-DF2 its top was over 0.1 eV lower (about 14% of a typical barrier) in 24, and that much higher in 11. Only 10 of the lower ones were converged saddles that lead to the products, and those were at most 0.5 eV lower.", "As a test of the program alone, VASP made r²SCAN+rVV10 single points on the same structures for 1099 steps of smaller fragments without spin. Its barriers differed from our DFT code's by a mean 0.004 eV (0.6% of their mean size), and by at most 0.03."], "outcome": "On the lowest proposed path DFT couldn't converge this step's saddle, so the barrier is only an estimate, which may be too high or too low. The top is no stationary point: DFT relaxed it with its reacting coordinates held where PET-MAD's path was highest, and with springs on any other bond within the adsorbate that was about to part. ", "reaction_energy_eV": {"rev-vdW-DF2": 0.15, "r²SCAN+rVV10": 0.09, "optB88-vdW": 0.15, "RPBE": 0.26, "range": "0.17 eV, 105% of their mean size (0.06 eV without RPBE)", "signs": "agree"}, "in_rev-vdW-DF2": {"apart": {"Ir(cod)*": "Ir to 5 Ir", "Ir*": "Ir to 5 Ir", "cod*": "C to 1 Ir (×4)"}, "at_the_top": {"bonds_to_the_slab_Å": {"Ir1–Ir(s)": [2.55, 2.55, 2.6, 2.6, 2.73], "C2–Ir(s)": [2.15, 2.41], "H3–Ir(s)": [1.86], "C4–Ir(s)": [2.15]}, "own_bonds_Å": {"C2–H3": 1.19, "C2–C4": 1.46, "C4–C6": 1.53, "C6–C9": 1.53, "C9–C12": 1.5, "C12–C14": 1.34, "C14–C16": 1.5, "C2–C19": 1.52, "C16–C19": 1.54}, "bader_charge_e": -0.14, "bader_charges_e": {"Ir1": -0.1, "C2": -0.19, "C4": -0.08, "C6": 0.06, "C9": 0.03, "C12": -0.07, "C14": -0.03, "C16": 0.05, "C19": 0.06}, "work_function_eV": {"clean": 5.53, "with_it": 4.37}, "d_band_centre_of_the_bonded_atoms_when_clean_eV": -2.05, "largest_move_of_a_slab_atom_Å": 0.11, "wavenumbers_cm-1": "78i 56 61 96 104 106 129 150 188 201 256 281 299 372 402 444 516 607 664 695 719 792 804 848 868 905 933 960 971 990 1034 1051 1109 1143 1170 1203 1226 1243 1268 1291 1294 1319 1325 1344 1379 1381 1389 1413 1421 1454 1628 2034 2639 2879 2890 2923 2925 2944 2951 2956 2986 2988 2997", "structure_Å": "Ir1 0.00 0.00 0.74; C2 4.84 1.87 1.87; H3 5.97 1.48 1.80; C4 4.88 3.32 1.92; H5 5.86 3.72 1.61; C6 4.24 4.25 2.95; H7 4.51 3.88 3.95; H8 4.76 5.22 2.84; C9 2.75 4.57 2.88; H10 2.49 5.23 3.73; H11 2.59 5.24 1.99; C12 1.73 3.46 2.78; H13 0.75 3.79 2.42; C14 1.86 2.16 3.09; H15 0.99 1.52 2.88; C16 3.04 1.48 3.71; H17 2.67 0.63 4.31; H18 3.56 2.14 4.42; C19 4.06 0.88 2.72; H20 4.79 0.29 3.30; H21 3.55 0.16 2.06; Ir(s) -0.98 1.05 -1.36; Ir(s) 1.21 -0.76 -1.37; Ir(s) 1.49 1.82 -0.66; Ir(s) -2.39 -0.77 0.04; Ir(s) -0.27 -2.49 0.04; Ir(s) 6.07 0.90 0.03; Ir(s) 3.95 2.70 0.09"}}, "run_times": ["a search for a fragment's poses with the learned potential PET-MAD (93 atoms): 795 s on 16 vCPUs (AMD EPYC).", "a search for a step's saddles with the learned potential PET-MAD (93 atoms): 5,405 s on 16 vCPUs (AMD EPYC).", "rev-vdW-DF2 search for a saddle and its ends in our DFT code, with the learned potential PET-MAD choosing the steps (93 atoms): 19,920 s on 16 vCPUs (Intel Xeon).", "rev-vdW-DF2 relaxation of a slab in our DFT code (72 atoms): 37 s on 16 vCPUs (AMD EPYC).", "rev-vdW-DF2 single point on a slab in our DFT code, with a search for lower electronic states, 3 runs (72 to 93 atoms): 43 to 546 s each on 16 vCPUs (AMD EPYC).", "r²SCAN+rVV10 single point on a slab in our DFT code, with a search for lower electronic states, 2 runs (72 to 93 atoms): 302 to 364 s each on 16 vCPUs (AMD EPYC, Intel Xeon).", "optB88-vdW single point on a slab in our DFT code, with a search for lower electronic states, 2 runs (72 to 93 atoms): 76 s each on 16 vCPUs (AMD EPYC).", "RPBE single point on a slab in our DFT code, with a search for lower electronic states, 2 runs (72 to 93 atoms): 53 to 179 s each on 16 vCPUs (AMD EPYC, Intel Xeon).", "searches for saddles and their ends with a learned potential, and not DFT (93 atoms): 31 s on one shared H100.", "rev-vdW-DF2 force constants of an adsorbate by finite differences in our DFT code, 4 runs (93 atoms): 637 to 1,109 s each on 16 vCPUs (AMD EPYC, Intel Xeon)."]}